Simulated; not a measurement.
{"formula": "PtIn", "space_group": "P6_3/mmc", "property": "plasma frequency and Fermi velocity", "method": {"name": "r²SCAN", "program": "The DFT code and BoltzTraP2 26.3.1", "known_error": "In our tests on 28 metals, its plasma frequencies missed the measured ones by 13% in the median and were mostly too high, most of all in the magnets Fe and FeSn, at 1.7 and 2.6 times the measured."}, "notes": ["BoltzTraP2 interpolated the bands from 1224 irreducible k-points. The sums over the Fermi surface are at 300 K, without spin–orbit coupling. The plasma frequency is Drude's, unscreened. All electrons are taken to have one mean free path λ, which isn't calculated. Correlations that make electrons heavier are left out."], "structure": {"cell": {"a": 4.104, "c": 5.576}, "sites": [["Pt", "2a", 0, 0, 0], ["In", "2c", "1/3", "2/3", 0.25]], "relaxed_in": "r²SCAN", "starting_structure": "a calculated one from the Open Quantum Materials Database"}, "values": {"plasma_frequency_eV": 6.65, "rms_fermi_velocity_1e5_m_per_s": 10.8, "resistivity_times_mean_free_path_1e-16_ohm_m2": 12.7, "lowest_plasma_frequency_eV": 5.05, "highest_plasma_frequency_eV": 7.31, "resistivity_times_mean_free_path_along_best_axis_1e-16_ohm_m2": 10.7, "resistivity_times_mean_free_path_along_worst_axis_1e-16_ohm_m2": 20.6}, "ground_state": {"method": "r²SCAN", "program": "dft", "energy_above_hull_meV_per_atom": 0, "magnetic_order": "none"}, "notes_on_the_results": {"notes": ["The plasma frequency is 7.31 eV in the ab plane and 5.05 along c, with a root mean square of 6.65. On their own k-mesh, these sums have 0.30 states per eV and atom at the Fermi level.", "The resistivity times λ is 10.7 × 10⁻¹⁶ Ω m² in the ab plane and 20.6 along c, with a harmonic mean of 12.7."]}, "run_times": {"this_property": ["r²SCAN single point with band energies, 6 runs (4 atoms, 700 k-points): from 9 s (bands at 80 k-points) to 13 s (bands at 320 k-points) on 4 vCPUs (AMD EPYC), summing to 66 s.", "r²SCAN single point with band energies (4 atoms, 700 k-points, bands at 1,224 k-points): 9 s on 16 vCPUs (AMD EPYC).", "BoltzTraP2, band interpolation and Boltzmann transport, 4 runs (4 atoms): from 9 s (3 bands, 80 irreducible k-points) to 19 s (4 bands, 1,224 irreducible k-points) on 4 vCPUs (AMD EPYC), summing to 47 s.", "Together these used 9.9 vCPU-minutes."]}}